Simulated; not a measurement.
{"fragment": "Ru(CH3CH)Cp(CO)2", "formula": "RuC9H9O2", "abbreviations": {"Cp": "cyclopentadienyl, C5H5"}, "face": "Ru(10-15)", "about": "Part of a network of reactions for the thermal atomic layer deposition of Ru on itself. The slab was cut from the crystal at rev-vdW-DF2's lattice (a = 2.711, c = 4.276 Å), and is 7.2 Å thick, with its lowest 50% of atoms held. It has narrow (0001) terraces, between steps of both close-packed sorts. In rev-vdW-DF2's tests of this slab with Cl, CO and an adatom, a finer k-mesh than the energies' moved an energy of adsorption by up to 0.01 eV (0.6%), a wider cell (where the site was the same) by 0.01 eV (0.6%), and more held layers by 0.13 eV (7.0%), where the percentages are of those energies' mean size.", "method": "Plane-wave PAW DFT. rev-vdW-DF2 made the structures and vibrations, from starts that learned potentials proposed, and r²SCAN+rVV10, optB88-vdW and RPBE are single points on those structures. optB88-vdW is close kin to rev-vdW-DF2, so their agreement shows little, and RPBE has no dispersion, so it binds large fragments too weakly. A star marks what is adsorbed. Each fragment is alone in its cell on a clean face, where a film that grows is crowded and rough. Energies are electronic, with no zero-point energy unless they say so. The slab is Ru100, with its lowest 50 atoms held, in a cell of 1.69 nm² by 25 Å, with a dipole correction. Its k-mesh is 2×2 shifted for structures and 2×2 shifted for energies, which are extrapolated from a Gaussian smearing of 0.2 eV. Each energy had a search for lower electronic states. rev-vdW-DF2's also tested for a magnet, and the other methods have spin only where it found one. Free molecules and solids were relaxed in rev-vdW-DF2 too, in cells and meshes of their own, and each method has one cutoff for them and the slab. Atoms count as bonded within 1.22 times the sum of their covalent radii plus 0.1 Å, and hollows of different stacking aren't told apart. Wavenumbers are with the slab held still, so by the reduced mass the stretch of a bond to one of its atoms is too low, by up to about half where that atom is much the lighter.", "search": "The learned potential PET-MAD relaxed 112 starts, which were made by docking it at random sites. It then tried 96 changes to the lowest. Another learned potential relaxed 144 more starts. DFT relaxed 4 of the proposed structures.", "known_errors": ["Against 9 binding energies of H, O and small molecules on Ru, Rh and Ir, derived from measurements, the mean absolute error was 0.33 eV (29% of the mean size) in rev-vdW-DF2, 0.49 (43%) in r²SCAN+rVV10, 0.33 (29%) in optB88-vdW and 0.29 (25%) in RPBE. In rev-vdW-DF2, all of them were too strong. RPBE's error is mostly that of NH₃ and two alkanes, which it binds too weakly or not at all. In rev-vdW-DF2, 7 differences between them of over 0.2 eV (0.61 on average) were 25% off, and 100% had the right sign. So rev-vdW-DF2 missed our pass mark (0.2 eV and 25%, with differences under 50% off and 85% right in sign). Trends between faces are barely tested. No measured case had a halogen, a precursor or a large ligand, or was on Mo or a compound.", "In all 26 whole reactions that were checked against tabulated enthalpies (of metal halides, carbonyls and RuO₄), all four methods put the way from the gaseous precursor to the film too far uphill, by a mean 1.6 to 1.9 eV a molecule (47% to 57% of the mean size). Their spread doesn't show this error, and how it's shared among the steps is unknown.", "A random 75 early fragments were searched again, about three times as hard and from another seed. In rev-vdW-DF2 that found a state over 0.1 eV lower (3% of a mean formation energy) in 6 of them, by at most 0.8 eV. The larger ones among them had had about 50 to 65 starts on PET-MAD, where later ones have 112."], "first_starts_that_became_something_else_on_PET-MAD": {"Ru(CH3CH)Cp(CO)* + CO*": 22, "Ru(CH3CH)(CO)2* + (Cp)*": 4, "RuCp(CO)* + CH3CH* + CO*": 3, "Ru(cyclo[CCHCHCHCH])(CH3CH)(CO)2* + H*": 3, "others": 11}, "formation_energy_eV": {"reaction": "Ru(solid) + 9 CH4(g) + 2 H2O(g) → Ru(CH3CH)Cp(CO)2* + 15.5 H2(g)", "rev-vdW-DF2": 7.7, "r²SCAN+rVV10": 8.61, "optB88-vdW": 7.76, "RPBE": 11.52, "range": "3.82 eV, 43% of their mean size (0.91 eV without RPBE)", "signs": "agree"}, "in_rev-vdW-DF2": {"bonded": "Ru to 5 Ru; C to 1 Ru (×3); C to 2 Ru; H to 1 Ru; C to 3 Ru; O to 1 Ru", "bonds_to_the_slab_Å": {"Ru1–Ru(s)": [2.67, 2.72, 2.85, 2.86, 3.0], "C2–Ru(s)": [2.13], "C4–Ru(s)": [2.54], "C6–Ru(s)": [2.17], "C12–Ru(s)": [2.05, 2.43], "H13–Ru(s)": [1.92], "C20–Ru(s)": [2.13, 2.21, 2.31], "O21–Ru(s)": [2.32]}, "own_bonds_Å": {"C2–C4": 1.46, "C4–C6": 1.45, "Ru1–C8": 2.29, "C6–C8": 1.47, "Ru1–C10": 2.5, "C2–C10": 1.46, "C8–C10": 1.45, "Ru1–C12": 2.28, "C12–H13": 1.16, "C12–C14": 1.52, "Ru1–C18": 1.86, "C18–O19": 1.16, "Ru1–C20": 2.1, "C20–O21": 1.29}, "bader_charge_e": -1.17, "bader_charges_e": {"Ru1": 0.52, "C2": -0.13, "C4": -0.15, "C6": -0.12, "C8": -0.09, "C10": -0.13, "C12": -0.37, "C14": 0.02, "C18": 0.92, "O19": -1.12, "C20": 0.3, "O21": -1.07}, "work_function_eV": {"clean": 4.87, "with_it": 4.5}, "d_band_centre_of_the_bonded_atoms_when_clean_eV": -1.47, "largest_move_of_a_slab_atom_Å": 0.13, "wavenumbers_cm-1": "55 69 77 86 89 100 114 124 139 157 167 225 245 250 253 261 304 326 358 370 447 457 487 500 534 591 596 719 739 749 750 786 832 867 881 933 954 955 982 993 1000 1011 1035 1191 1209 1271 1278 1323 1336 1343 1346 1380 1413 1942 2261 2741 2911 2922 3002 3078 3080 3100 3124", "poses_and_their_eV_above_it_on_the_structures_mesh": [["Ru to 5 Ru; C to 1 Ru (×3); C to 2 Ru; H to 1 Ru; C to 3 Ru; O to 1 Ru", 0.0], ["Ru to 5 Ru; C to 1 Ru (×4); C to 2 Ru; H to 1 Ru; C to 3 Ru; O to 1 Ru", 0.37]], "structure_Å": "Ru1 0.00 0.00 1.09; C2 1.80 2.81 2.05; H3 1.79 3.86 2.33; C4 3.03 2.11 1.68; H5 4.00 2.62 1.57; C6 2.93 0.72 2.09; H7 3.79 0.15 2.44; C8 1.58 0.54 2.66; H9 1.42 -0.18 3.46; C10 0.88 1.81 2.57; H11 0.00 2.06 3.15; C12 -2.26 0.27 1.18; H13 -2.64 -0.78 1.51; C14 -2.83 1.22 2.23; H15 -2.63 0.86 3.25; H16 -2.42 2.23 2.11; H17 -3.94 1.32 2.16; C18 -0.56 -1.10 2.48; O19 -0.89 -1.81 3.34; C20 1.20 -1.58 0.40; O21 1.74 -2.54 1.07; Ru(s) 0.51 0.64 -1.63; Ru(s) -2.02 0.76 -0.79; Ru(s) -0.75 -1.68 -0.85; Ru(s) 1.15 2.56 0.04; Ru(s) 2.51 0.17 0.04; Ru(s) -3.31 -1.47 -0.14; Ru(s) 1.83 -1.73 -1.63; Ru(s) 3.80 -2.26 0.04"}, "doubts": ["Some of these results are doubtful; see the notes after them."], "notes_on_the_results": {"doubts": ["In DFT 2 of its 4 starts didn't stay whole, and the lowest of those became Ru(CH3CH)(CO)2* + (Cp)*, so this minimum may be a high and short-lived one, whose energy is no guide to how strongly the face binds it."]}, "run_times": ["a search for a fragment's poses with the learned potential PET-MAD (121 atoms): 2,194 s on 16 vCPUs (Intel Xeon).", "relaxations with a learned potential, and not DFT (121 atoms): 45 s on one shared H100.", "rev-vdW-DF2 relaxation of a slab, 5 runs (100 to 121 atoms): 60 to 2,917 s each on 16 vCPUs (AMD EPYC, Intel Xeon).", "rev-vdW-DF2 single point on a slab, with a search for lower electronic states, 3 runs (100 to 121 atoms): 44 to 887 s each on 16 vCPUs (AMD EPYC, Intel Xeon).", "r²SCAN+rVV10 single point on a slab, with a search for lower electronic states, 2 runs (100 to 121 atoms): 226 to 347 s each on 16 vCPUs (AMD EPYC).", "optB88-vdW single point on a slab, with a search for lower electronic states, 2 runs (100 to 121 atoms): 54 to 125 s each on 16 vCPUs (AMD EPYC).", "RPBE single point on a slab, with a search for lower electronic states, 2 runs (100 to 121 atoms): 59 to 86 s each on 16 vCPUs (AMD EPYC, Intel Xeon).", "rev-vdW-DF2 force constants of an adsorbate by finite differences in the DFT code, 4 runs (121 atoms): 967 to 1,754 s each on 16 vCPUs (AMD EPYC)."]}